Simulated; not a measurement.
{"fragment": "cyclo[CH(SiH2)CHCHCHCH]", "formula": "SiC5H7", "face": "CoSi₂(111)", "about": "Part of a network of reactions for the thermal atomic layer deposition of CoSi2 on itself. The slab was cut from the crystal at rev-vdW-DF2's lattice (a = 5.349 Å), and is 10.7 Å thick, with its lowest 50% of atoms held and Si outermost. In rev-vdW-DF2 it had the lowest surface energy of 18 endings of 9 low-index faces that aren't polar, each in its smallest cell, at chemical potentials midway between those of the film's equilibria with its two neighbouring solids. In rev-vdW-DF2's tests of this slab with Cl, CO and an adatom, a finer k-mesh than the energies' moved an energy of adsorption by up to 0.02 eV (1.6%), a wider cell (where the site was the same) by 0.01 eV (1.2%), and more held layers by 0.09 eV (7.5%), where the percentages are of those energies' mean size.", "method": "Plane-wave PAW DFT. rev-vdW-DF2 made the structures and vibrations, from starts that learned potentials proposed, and r²SCAN+rVV10, optB88-vdW and RPBE are single points on those structures. optB88-vdW is close kin to rev-vdW-DF2, so their agreement shows little, and RPBE has no dispersion, so it binds large fragments too weakly. A star marks what is adsorbed. Each fragment is alone in its cell on a clean face, where a film that grows is crowded and rough. Energies are electronic, with no zero-point energy unless they say so. The slab is Co36Si72, with its lowest 54 atoms held, in a cell of 1.12 nm² by 27.5 Å, with a dipole correction. Its k-mesh is 2×2 shifted for structures and 3×3 shifted for energies, which are extrapolated from a Gaussian smearing of 0.2 eV. Each energy had a search for lower electronic states. rev-vdW-DF2's also tested for a magnet, and the other methods have spin only where it found one. Free molecules and solids were relaxed in rev-vdW-DF2 too, in cells and meshes of their own, and each method has one cutoff for them and the slab. Atoms count as bonded within 1.22 times the sum of their covalent radii plus 0.1 Å, and hollows of different stacking aren't told apart. Wavenumbers are with the slab held still, so by the reduced mass the stretch of a bond to one of its atoms is too low, by up to about half where that atom is much the lighter.", "search": "The learned potential PET-MAD relaxed 112 starts, which were made by docking it at random sites. It then tried 96 changes to the lowest. Another learned potential relaxed 144 more starts. DFT relaxed 5 of the proposed structures.", "known_errors": ["Against 9 binding energies of H, O and small molecules on Ru, Rh and Ir, derived from measurements, the mean absolute error was 0.33 eV (29% of the mean size) in rev-vdW-DF2, 0.49 (43%) in r²SCAN+rVV10, 0.33 (29%) in optB88-vdW and 0.29 (25%) in RPBE. In rev-vdW-DF2, all of them were too strong. RPBE's error is mostly that of NH₃ and two alkanes, which it binds too weakly or not at all. In rev-vdW-DF2, 7 differences between them of over 0.2 eV (0.61 on average) were 25% off, and 100% had the right sign. So rev-vdW-DF2 missed our pass mark (0.2 eV and 25%, with differences under 50% off and 85% right in sign). Trends between faces are barely tested. No measured case had a halogen, a precursor or a large ligand, or was on Mo or a compound.", "A random 75 early fragments were searched again, about three times as hard and from another seed. In rev-vdW-DF2 that found a state over 0.1 eV lower (3% of a mean formation energy) in 6 of them, by at most 0.8 eV. The larger ones among them had had about 50 to 65 starts on PET-MAD, where later ones have 112."], "first_starts_that_became_something_else_on_PET-MAD": {"[CH]1[CH][CH]2[SiH2][CH]2[CH]1*": 10, "cyclo[CCHCH(SiH2)CHCH]* + H*": 4, "(Cp)* + SiH2*": 1, "[CH]1[CH]2[CH]1[CH]1[SiH2][CH]21*": 1}, "formation_energy_eV": {"reaction": "SiH4(g) + 5 CH4(g) → cyclo[CH(SiH2)CHCHCHCH]* + 8.5 H2(g)", "rev-vdW-DF2": 4.77, "r²SCAN+rVV10": 5.15, "optB88-vdW": 4.94, "RPBE": 6.7, "range": "1.93 eV, 36% of their mean size (0.38 eV without RPBE)", "signs": "agree"}, "in_rev-vdW-DF2": {"bonded": "Si to 1 Co and 2 Si; C to 1 Co and 1 Si (×2)", "bonds_to_the_slab_Å": {"Si1–Co(s)": [2.31], "Si1–Si(s)": [2.7, 2.82], "C6–Co(s)": [2.18], "C6–Si(s)": [2.25], "C8–Co(s)": [2.16], "C8–Si(s)": [2.34]}, "own_bonds_Å": {"Si1–H2": 1.5, "Si1–H3": 1.51, "Si1–C4": 1.98, "C4–C6": 1.54, "C6–C8": 1.49, "C8–C10": 1.48, "C4–C12": 1.48, "C10–C12": 1.35}, "bader_charge_e": -0.32, "bader_charges_e": {"Si1": 1.89, "C4": -0.54, "C6": -0.31, "C8": -0.24, "C10": -0.08, "C12": -0.02}, "work_function_eV": {"clean": 5.15, "with_it": 4.4}, "d_band_centre_of_the_bonded_atoms_when_clean_eV": -1.26, "largest_move_of_a_slab_atom_Å": 0.33, "wavenumbers_cm-1": "72 94 118 133 197 255 267 313 380 461 557 617 692 729 734 764 795 866 881 891 893 922 961 985 1031 1038 1095 1164 1222 1249 1327 1514 2056 2070 2913 3001 3009 3093 3112", "poses_and_their_eV_above_it_on_the_structures_mesh": [["Si to 1 Co and 2 Si; C to 1 Co and 1 Si (×2)", 0.0], ["Si to 1 Si; C to 1 Si (×2); C to 1 Co (×2)", 0.04], ["Si to 1 Co and 3 Si; C to 1 Co and 1 Si (×4)", 0.15], ["Si to 1 Co and 2 Si; H to 1 Si; C to 1 Si (×2); C to 1 Co (×2)", 0.16], ["Si to 1 Co and 1 Si; H to 1 Si; C to 1 Si; C to 1 Co", 0.22]], "structure_Å": "Si1 0.00 0.00 1.76; H2 0.41 -1.19 2.59; H3 -1.37 0.38 2.27; C4 1.13 1.44 2.51; H5 0.52 1.71 3.39; C6 1.40 2.72 1.69; H7 0.81 3.60 1.97; C8 2.88 2.91 1.68; H9 3.33 3.90 1.83; C10 3.46 1.79 2.45; H11 4.52 1.68 2.66; C12 2.48 0.96 2.90; H13 2.64 0.05 3.48; Co(s) 0.20 -0.19 -0.54; Si(s) 0.15 2.01 -0.04; Si(s) -1.72 -1.34 -0.02; Co(s) 2.13 3.03 -0.35; Si(s) 4.10 1.93 -0.06"}, "run_times": ["a search for a fragment's poses with the learned potential PET-MAD (121 atoms): 908 s on 16 vCPUs (AMD EPYC).", "relaxations with a learned potential, and not DFT (121 atoms): 24 s on one shared H100.", "rev-vdW-DF2 relaxation of a slab, 6 runs (108 to 121 atoms): 32 to 335 s each on 16 vCPUs (AMD EPYC).", "rev-vdW-DF2 single point on a slab, with a search for lower electronic states, 4 runs (108 to 121 atoms): 19 to 490 s each on 16 vCPUs (AMD EPYC).", "r²SCAN+rVV10 single point on a slab, with a search for lower electronic states, 2 runs (108 to 121 atoms): 115 to 234 s each on 16 vCPUs (AMD EPYC).", "optB88-vdW single point on a slab, with a search for lower electronic states, 2 runs (108 to 121 atoms): 45 to 94 s each on 16 vCPUs (AMD EPYC).", "RPBE single point on a slab, with a search for lower electronic states, 2 runs (108 to 121 atoms): 34 to 52 s each on 16 vCPUs (AMD EPYC).", "rev-vdW-DF2 force constants of an adsorbate by finite differences in the DFT code, 3 runs (121 atoms): 548 to 776 s each on 16 vCPUs (AMD EPYC, Intel Xeon)."]}